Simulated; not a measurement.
{"formula": "NaTl3Th2Te6", "space_group": "C2/m", "property": "electric field gradients and quadrupole couplings", "method": {"name": "r²SCAN+rVV10", "program": "dft", "known_error": "In our tests on 74 crystals, 83 quadrupole couplings of various elements lay typically 10% from the measured ones, and within 25% four times in five, though small ones can be far off."}, "notes": ["The gradients are for atoms at rest. Vzz is the tensor's principal value of largest size. A coupling is the size of eQVzz/h, for the isotope's tabulated quadrupole moment Q (Stone, IAEA, INDC(NDS)-0833, 2021). A site's number counts its element's sites in the structure's order.", "Spin–orbit coupling is left out, which can move the gradients at and beside Tl, Th and Te. In our tests it moved some heavy elements' by next to nothing, and Bi's in Bi₂Se₃ by over half.", "We haven't compared a gradient at Tl1, Tl2 and Th with measurement, so the known error doesn't cover it.", "The remaining notes are on the crystal's structure and ground state.", "The gap in r²SCAN+rVV10 is typically 20 to 30% too narrow, by our tests."], "caution": "Some of these results are doubtful; see the notes after them.", "values": {"sites": {"Na": {"Vzz_1e21_V_per_m2": -0.15, "asymmetry": 0.59, "Vzz_axis": "at 12° to its shortest bond (to Te)", "isotope": "23Na", "quadrupole_coupling_size_MHz": 0.377, "highest_NQR_line_MHz": 0.199}, "Tl1": {"Vzz_1e21_V_per_m2": -8.58, "asymmetry": 0.12}, "Tl2": {"Vzz_1e21_V_per_m2": 4.82, "asymmetry": 0.66}, "Th": {"Vzz_1e21_V_per_m2": -1.47, "asymmetry": 0.3, "isotope": "229Th", "quadrupole_coupling_size_MHz": 111, "highest_NQR_line_MHz": 32.6}, "Te1": {"Vzz_1e21_V_per_m2": -4.25, "asymmetry": 0.85}, "Te2": {"Vzz_1e21_V_per_m2": -4.49, "asymmetry": 0.77}}}, "structure": {"cell": {"a": 7.88, "b": 13.615, "c": 8.474, "beta": 107.75}, "sites": [["Na", "2a", 0, 0, 0], ["Tl", "2d", 0, 0.5, 0.5], ["Tl", "4h", 0, 0.1614, 0.5], ["Th", "4g", 0, 0.3326, 0], ["Te", "4i", 0.2741, 0, 0.7832], ["Te", "8j", 0.2503, 0.3255, 0.7743]], "relaxed_in": "r²SCAN+rVV10", "starting_structure": "a calculated one, made by putting other elements into a structure from the Materials Project or the Crystallography Open Database and relaxing it with the learned potential PET-OMat"}, "ground_state": {"method": "r²SCAN+rVV10", "program": "dft", "energy_above_hull_meV_per_atom": 3, "magnetic_order": "none"}, "notes_on_the_results": {"notes": ["Where the asymmetry is near 1, Vzz's sign and axis say little."]}, "run_times": {"this_property": ["r²SCAN+rVV10 single point with electric field gradients (12 atoms, 100 k-points): 11 s on 16 vCPUs (Intel Xeon)."]}}